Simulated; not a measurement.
{"formula": "Sr7H12Cl2", "space_group": "P-6", "property": "lattice thermal conductivity", "of": {"temperature_K": 300}, "method": {"name": "the phonons' Boltzmann equation with three-phonon, four-phonon and isotope scattering, and wave-like tunnelling between branches, on forces from r²SCAN", "program": "The DFT code, phono3py 4.13 and FourPhonon 1.3, with our own scripts for the force constants", "known_error": "In our test of r²SCAN near 300 K on 44 crystals that are bonded in three dimensions, it lay typically 13% above single crystals' measured values and 50% above polycrystals', and one in ten was off by a factor of 2. None of those was a metal or a magnet, or held hydrogen."}, "notes": ["The crystal is taken as perfectly ordered, and any mixing of its elements on one kind of site, as in a solid solution, would usually lower the conductivity, and greatly if their masses differ widely.", "The conductivity is a mean over directions, for the perfect lattice as it is at 0 K, whether or not that survives to this temperature.", "The force constants were fitted to the forces in 68 randomly displaced supercells, with Born charges found by perturbation theory with r²SCAN.", "The strongest bonds set the cubic forces' share, which says little of a loosely held atom.", "The carriers' medians are weighted by the heat that each mode carries, and that of the free path needn't be the product of the other two. These medians follow whichever modes still carry the heat, so more scattering can raise them.", "Branches are counted from the lowest at each wavevector.", "The phonons' mesh has 325 wavevectors, and a listed mode's share of the heat is that of all its equivalent wavevectors together. The modes nearest Γ also stand for the longer waves that the mesh misses, so their shares, and those of the lowest frequencies, depend on the mesh.", "Tunnelling between branches is in the conductivity, and is left out of the shares of the heat and of the medians.", "Hydrogen's zero-point motion is large, and its effect on the force constants is left out. In our test, r²SCAN gave LiH 1.5 times its measured conductivity, and NaH 3 times a pressed pellet's.", "An element's sites are numbered in the order in which the structure lists them.", "Wavevectors q are in the reciprocal axes of the conventional cell.", "The remaining notes are on the crystal's structure and ground state.", "The gap in r²SCAN is typically 20 to 30% too narrow, by our tests."], "structure": {"cell": {"a": 9.962, "c": 3.933}, "sites": [["Sr", "1a", 0, 0, 0], ["Sr", "3j", 0.4123, 0.1077, 0], ["Sr", "3k", 0.1172, 0.7174, 0.5], ["H", "3j", 0.1188, 0.2766, 0], ["H", "3j", 0.4248, 0.3652, 0], ["H", "3k", 0.0489, 0.4396, 0.5], ["H", "3k", 0.2161, 0.113, 0.5], ["Cl", "1c", "1/3", "2/3", 0], ["Cl", "1f", "2/3", "1/3", 0.5]], "relaxed_in": "r²SCAN", "starting_structure": "a calculated one from the Materials Project"}, "values": {"conductivity_W_per_m_K": 5.5, "conductivity_by_axis_W_per_m_K": {"a": 4.5, "b": 4.5, "c": 7.3}, "isotopically_pure_conductivity_W_per_m_K": 5.6, "conductivity_in_100_nm_grains_W_per_m_K": 3.8, "conductivity_by_axis_within_one_100_nm_grain_W_per_m_K": {"a": 2.9, "b": 2.9, "c": 5.7}, "frequency_below_which_heat_is_carried_in_100_nm_grains_cm-1": {"50%": 82, "90%": 125}, "percent_of_heat_by_the_lowest_three_branches_in_100_nm_grains": 44, "lattice_thermal_diffusivity_mm2_per_s": 3.5, "isochoric_heat_capacity_MJ_per_m3_K": 1.54, "heat_carriers": {"median_free_path_nm": 25, "median_speed_km_per_s": 2.2, "median_lifetime_ps": 13, "percent_of_heat_capacity_that_carries_half_the_heat": 2.7}, "frequency_below_which_heat_is_carried_cm-1": {"50%": 69, "90%": 121}, "percent_of_heat_by_frequency_cm-1": {"0 to 40": 26, "40 to 60": 17, "60 to 80": 16, "80 to 100": 16, "100 to 120": 14, "120 to 140": 8, "over 140": 3}, "percent_of_heat_by_branch": {"1": 17, "2": 17, "3": 22, "4": 5, "5": 5, "6": 4, "7 to 63": 30}, "modes_that_carry_the_most_heat": [{"branch": 3, "at": "q = (1/5, 0, 0)", "equivalent_wavevectors": 6, "frequency_cm-1": 36, "speed_km_per_s": 4.6, "lifetime_ps": 48, "percent_of_heat": 8.2}, {"branch": 2, "at": "q = (1/5, 0, 1/13)", "equivalent_wavevectors": 12, "frequency_cm-1": 30, "speed_km_per_s": 2.8, "lifetime_ps": 50, "percent_of_heat": 5.4}, {"branch": 1, "at": "q = (1/5, 0, 0)", "equivalent_wavevectors": 6, "frequency_cm-1": 22, "speed_km_per_s": 2.8, "lifetime_ps": 60, "percent_of_heat": 3.9}, {"branch": 3, "at": "q = (1/5, 0, 1/13)", "equivalent_wavevectors": 12, "frequency_cm-1": 48, "speed_km_per_s": 4.5, "lifetime_ps": 14, "percent_of_heat": 3.6}, {"branch": 3, "at": "q = (0, 0, 1/13)", "equivalent_wavevectors": 2, "frequency_cm-1": 32, "speed_km_per_s": 4.8, "lifetime_ps": 46, "percent_of_heat": 2.5}, {"branch": 1, "at": "q = (1/5, 0, 1/13)", "equivalent_wavevectors": 12, "frequency_cm-1": 29, "speed_km_per_s": 2.8, "lifetime_ps": 19, "percent_of_heat": 1.9}, {"branch": 3, "at": "q = (1/5, 1/5, 0)", "equivalent_wavevectors": 6, "frequency_cm-1": 61, "speed_km_per_s": 3.8, "lifetime_ps": 20, "percent_of_heat": 1.8}, {"branch": 1, "at": "q = (1/5, 1/5, 1/13)", "equivalent_wavevectors": 12, "frequency_cm-1": 41, "speed_km_per_s": 2.6, "lifetime_ps": 20, "percent_of_heat": 1.5}], "heat_capacity_weighted_anharmonic_linewidth_percent_of_frequency": 2.5, "cubic_forces_at_classical_thermal_displacements_percent_of_harmonic": 20, "four_phonon_percent_of_heat_carrying_phonons_scattering": 10, "tunnelling_percent_of_conductivity": 4}, "ground_state": {"method": "r²SCAN", "program": "dft", "energy_above_hull_meV_per_atom": 0, "magnetic_order": "none"}, "notes_on_the_results": {"notes": ["The conductivity would be 15% higher without four-phonon scattering, and 3% lower in the relaxation-time approximation.", "Our own correction for the longest sound waves, which phono3py's mesh samples poorly, gives 11% of the conductivity.", "The grains' walls are taken to scatter every phonon. The conductivity in grains includes 0.24 W/(m K) of tunnelling, which was calculated again with the walls' scattering added to the modes' widths. The values by axis within one grain include tunnelling.", "Tunnelling isn't calculated again for the mean values without four-phonon scattering and with one isotope of each element, but is held at 0.23 W/(m K).", "By the fitted force constants, the lowest optical mode at Γ is 73 cm⁻¹, moving the atoms mostly along c, with 97% of its kinetic energy on Sr (76% on Sr1 and 20% on Sr2); and the lowest mode of the waves that double the cell, at M, is 51 cm⁻¹, moving the atoms mostly perpendicular to c, with 93% of its kinetic energy on Sr (42% on Sr3 and 29% on Sr2). A mode can be low because its atoms are heavy, so these shares needn't show which atom is held most loosely.", "A separate calculation of its harmonic spectrum, by frozen waves, found no imaginary mode at its own wavevectors."]}, "run_times": {"this_property": ["Drawing of randomly displaced supercells: 3 s on 4 vCPUs (AMD EPYC).", "r²SCAN single point, 10 runs (63 atoms, 4 k-points): 18 to 22 s each on 4 vCPUs (AMD EPYC), summing to 3.4 min.", "r²SCAN single point, 62 runs: from 8 s (105 atoms, 2 k-points) to 22 s (105 atoms, 2×2×2 k-mesh) on 16 vCPUs (AMD EPYC), summing to 12 min.", "r²SCAN DFPT permittivity and Born charges with their ground state (21 atoms, 54 k-points, further k-points of its own for the field's response): 14 s on 16 vCPUs (AMD EPYC).", "phono3py and FourPhonon, phonon Boltzmann transport with three-phonon scattering and randomly sampled four-phonon processes, after a fit of force constants to given forces (21 atoms, 325 three-phonon q-points): 4.2 min on 16 vCPUs (Intel Xeon).", "Together these used 4.5 vCPU-hours."]}}